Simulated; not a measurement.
{"formula": "CaV4S8", "space_group": "Cm", "property": "refractive index and optical absorption", "method": {"name": "r²SCAN by independent particles, moved to HSE06's gap, without excitons, local fields, phonons or spin–orbit coupling", "program": "dft", "known_error": "Our tests don't cover a spectrum that fails its checks."}, "notes": ["HSE06 can open a false gap in a magnetic chalcogenide, pnictide or intermetallic compound of V, Cr, Fe, Co or Ni that is really a metal, or make a real gap far too wide: in one of our tests three times the measured one.", "Coordinates of k are in the reciprocal axes of the conventional cell.", "The remaining notes are on the crystal's structure and ground state.", "r²SCAN can choose the wrong magnetic order, or give one to a crystal that really has none."], "caution": "Some of these results are doubtful; see the notes after them.", "values": {"refractive_index_at_589_nm": null, "onset_of_direct_absorption_at_1_per_μm_eV": null}, "structure": {"cell": {"a": 11.685, "b": 6.883, "c": 7.68, "beta": 119.91}, "sites": [["Ca", "2a", 0, 0, 0], ["V", "2a", 0.0012, 0, 0.5185], ["V", "2a", 0.4945, 0, 0.499], ["V", "4b", 0.2207, 0.274, 0.4898], ["S", "2a", 0.2186, 0, 0.7045], ["S", "2a", 0.2533, 0, 0.3138], ["S", "2a", 0.7206, 0, 0.7233], ["S", "2a", 0.7407, 0, 0.2847], ["S", "4b", 0.462, 0.2485, 0.6945], ["S", "4b", 0.4889, 0.252, 0.2846]], "relaxed_in": "r²SCAN", "starting_structure": "a calculated one from the Alexandria database"}, "ground_state": {"method": "r²SCAN", "program": "dft", "energy_above_hull_meV_per_atom": 28, "magnetic_order": "ferromagnetic", "kind_of_order_is_decided_in_this_method": false}, "notes_on_the_results": {"notes": ["The unshifted direct gap is under 0.15 eV. The dipoles grow as one over that gap, and a shift doesn't shrink them, so the absorption near the edge can be far too high. So none of the figures in these notes is given as a value.", "Optical spectrum by independent particles, in the DFT code with r²SCAN, without excitons, local fields, phonons or spin–orbit coupling. Every transition is moved up by 0.90 eV, which makes the least direct gap 1.05 eV, as in HSE06. The band gap in HSE06 is 0.89 eV, and without phonons nothing is absorbed between the two.", "The transition across r²SCAN's least direct gap, at a point near k = (0, 0.4, 0.5), is weak: its Kane energy 2|p|²/m is 0.06 eV, as a mean over polarisations. No transition at that point up to 3.0 eV higher has a mean Kane energy of 1 eV. But absorption is strong just above that gap, from transitions at other k-points, so this one doesn't describe the edge, which is given no Kane energy.", "Averaged over polarisations, absorption reaches 1 per μm (10⁴ cm⁻¹) at 1.05 eV, which is 0.16 eV above the band gap of 0.89 eV, and 10 per μm at 1.10 eV. At 589 nm (2.10 eV) it is 24 per μm.", "The polarisations' onsets lie close together: their spread, from where one reaches 1 per μm to where all do, is 0.06 eV.", "Up to 8 eV, the mean ε₂, smoothed by 0.1 eV, has 5 peaks, of which the lowest in energy and the most prominent are 9.6 at 1.2 eV, 11 at 1.7 eV, 7.3 at 3.6 eV and 9.3 at 5.5 eV.", "With the ions held, the mean permittivity is 11.77 in the static limit, for a long-wave index of 3.43 and a birefringence of 1.320. At 589 nm the mean refractive index is 3.16 (2.55 perpendicular to the ab plane, 3.03 along b and 3.87 along a), with a birefringence of 1.323. That photon's energy lies above the direct gap, so the index there is the real part of a complex one, and can change fast with the wavelength. The mean index doesn't rise from 656 nm to 486, where it is 2.90 and 2.35, so it has no Abbe number.", "Sunlight (AM1.5G) offers 52.1 mA/cm² above the band gap of 0.89 eV, of which a film 500 nm thick on a mirror, with no reflection at its front, absorbs 45.8 by direct transitions. With only the radiative loss of a perfect absorber with that gap, the film's efficiency would be 25.4%.", "The shift exceeds the gap that it corrects, so the strength of the absorption near the edge is uncertain. In a magnet one shift for all transitions is crude, and those within an ion's own shell, which colour many such crystals, are missing.", "The remaining notes are on the crystal's structure and ground state.", "The crystal's relaxation began in space group R-3m with 13 atoms in the primitive cell, and didn't keep that symmetry.", "The magnetic order is undecided, since an order that lay near or below parallel spins in rougher runs has no final run on this structure.", "The gap depends on the magnetic order: on the k-points of the final runs in r²SCAN, an order with opposed spins at +12.5 meV per V has a gap of about 0.4 eV, where the given order has none.", "Calculated moments can open a gap as narrow as this crystal's in one that is really a metal, as r²SCAN's do in TaSe₂, though a real gap may also be wider."]}, "run_times": {"this_property": ["HSE06 single point with band energies, 2 runs (13 atoms, 3×3×3 k-mesh, bands at 9 k-points, spin-polarised): 50 s to 1.9 min each on 16 vCPUs (AMD EPYC).", "PBEsol+U single point, 4 runs (13 atoms, 16 k-points, spin-polarised): 14 to 17 s each on 4 vCPUs (AMD EPYC), summing to 59 s.", "PBEsol+U search for the lowest filling of the orbitals (13 atoms, 16 k-points, spin-polarised, light settings): 2.5 min on 4 vCPUs (AMD EPYC).", "PBEsol+U single point, 5 runs (13 atoms, 16 k-points, spin-polarised): 20 s to 1.8 min each on 4 vCPUs (AMD EPYC), summing to 5.0 min.", "r²SCAN single point with independent-particle optics (13 atoms, 336 k-points, 168-point k-mesh for the optics, 135 bands, k·p interpolation between the k-points, spin-polarised): 1.8 min on 16 vCPUs (AMD EPYC).", "r²SCAN single point with independent-particle optics (13 atoms, 336 k-points, 1 k-point for the optics, 42 empty bands, spin-polarised): 1.9 min on 16 vCPUs (AMD EPYC).", "Together these used 2.3 vCPU-hours."]}}